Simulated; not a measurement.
{"formula": "Sr2Pd3Ge", "space_group": "R-3m", "property": "band gap", "method": {"name": "HSE06, without phonons or spin–orbit coupling", "program": "dft", "known_error": "In our tests HSE06 closed several narrow gaps, of up to 0.3 eV, and an optical one of 0.75 eV. A zero can also be false where the real crystal has a lower symmetry."}, "values": {"band_gap_eV": 0.0}, "structure": {"cell": {"a": 5.766, "c": 12.725}, "sites": [["Sr", "6c", 0, 0, 0.3727], ["Pd", "9d", 0.5, 0, 0.5], ["Ge", "3a", 0, 0, 0]], "relaxed_in": "r²SCAN", "starting_structure": "a calculated one from the Alexandria database"}, "ground_state": {"method": "r²SCAN", "program": "dft", "energy_above_hull_meV_per_atom": 38, "band_gap_eV": 0.0, "magnetic_order": "none"}, "run_times": {"this_property": ["HSE06 single point with band energies (6 atoms, 5×5×5 k-mesh, bands at 8 k-points): 17 s on 16 vCPUs (AMD EPYC)."]}}